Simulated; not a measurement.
{"formula": "Ir2Zn2B", "space_group": "Cmcm", "property": "surface energy and work function", "of": {"face": "(0 0 1)", "terminations": ["Ir2ZnB, with Zn at 1.33 Å beneath it as cut", "Zn, with IrZnB at 0.11 Å beneath it as cut"]}, "method": {"name": "r²SCAN on a slab", "program": "dft", "known_error": "In our r²SCAN tests, work functions were 0.2 eV too low on average and up to 0.7 (37 faces of 16 crystals), and five elements' mean surface energies within 21% of measurement; compounds' are untested."}, "notes": ["The surface stress is rough: in our test on one face of a metal, it went from 0.8 to 1.9 N/m with the mesh and the thickness.", "The slab's two sides differ, so its energy and stress are their means, and any pair of numbers is in the order of the terminations.", "The slab is bare and stoichiometric. A learned potential (PET-OMat) chose its cut and starting positions, from which r²SCAN relaxed it, with its middle held. A reconstruction may have been missed, and no other thickness was tried.", "The values leave out spin–orbit coupling."], "values": {"mean_surface_energy_J_per_m2": 1.88, "work_function_eV": [4.84, 4.63], "mean_tensile_surface_stress_averaged_over_directions_N_per_m": -0.7, "outer_atoms_move_out_from_slab_middle_A": [{"Ir": {"least": -0.83, "greatest": -0.09}, "Zn": -0.2, "B": -0.47}, {"Zn": 0.06}]}, "structure": {"cell": {"a": 2.818, "b": 26.475, "c": 10.176}, "sites": [["Ir", "4c", 0, 0.3283, 0.25], ["Ir", "4c", 0, 0.5197, 0.25], ["Ir", "8f", 0, 0.3312, 0.5315], ["Ir", "8f", 0, 0.4254, 0.1088], ["Zn", "4a", 0, 0, 0], ["Zn", "4c", 0, 0.18, 0.25], ["Zn", "8f", 0, 0.0887, 0.1193], ["Zn", "8f", 0, 0.239, 0.6105], ["B", "4c", 0, 0.9595, 0.25], ["B", "8f", 0, 0.1388, 0.6054]], "relaxed_in": "r²SCAN", "starting_structure": "a measured one from the Crystallography Open Database", "slab": {"atoms": 60, "thickness_A": 20.4, "surface_cell": {"a": 2.82, "b": 13.31, "gamma": 96.1}}}, "ground_state": {"method": "r²SCAN", "program": "dft", "energy_above_hull_meV_per_atom": 0, "magnetic_order": "none"}, "notes_on_the_results": {"notes": ["The cut breaks 21.4 Ir–Zn (2.65 to 2.95 Å), 13.4 Zn–Zn (2.66 to 2.93 Å), 10.7 Ir–B (2.20 to 2.22 Å), 10.7 Ir–Ir (2.87 to 2.94 Å) and 2.7 Zn–B (2.76 Å) bonds per nm², for the two new faces together."]}, "run_times": {"this_property": ["The learned potential PET-OMat, first guess at the structure, which DFT may not use (30 atoms): 13 s on 4 vCPUs (AMD EPYC).", "The learned potential PET-OMat, screening and relaxations of candidate slabs, 4 runs: from 37 s (at most 112 atoms, 1 face) to 3.8 min (at most 163 atoms, 3 faces) on 16 vCPUs, summing to 8.0 min.", "r²SCAN relaxation in a fixed cell (30 atoms, 52 k-points, cell with vacuum, 5 steps): 2.6 min on 4 vCPUs (Intel Xeon Platinum 8223CL).", "r²SCAN relaxation in a fixed cell, 2 runs (60 atoms, 39 k-points, cell with vacuum): 4.0 min (6 steps) and 4.1 min (5 steps) on 16 vCPUs (Intel Xeon).", "r²SCAN single point, 3 runs (30 atoms): from 3.7 min (120 k-points, cell with vacuum) to 11 min (720 k-points) on 4 vCPUs (Intel Xeon), summing to 24 min.", "r²SCAN single point, 3 runs: from 2.2 min (30 atoms, 700 k-points) to 5.7 min (60 atoms, 80 k-points, cell with vacuum) on 16 vCPUs (Intel Xeon), summing to 13 min.", "Together these used 9.5 vCPU-hours.", "These runs were for 3 cuts of its faces together."]}}